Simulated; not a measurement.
{"formula": "Ta4CrRu3", "space_group": "P4/mmm", "property": "orbital make-up of the electronic states", "method": {"name": "r²SCAN, with Löwdin's projections of the states", "program": "our DFT code", "known_error": "In our tests on 61 crystals, our DFT code and VASP agreed within 0.05 eV on a centre and 1 point on a share nine times in ten, but another choice of orbitals often changes a share by 10 to 60% of itself, and typically moves a centre by 0.1 eV, or by 0.3 for an early metal's d and 0.7 for a metal's p."}, "notes": ["Our DFT code projects the states on free atoms' orbitals, made orthogonal by Löwdin's method, and our own script averages over energy, so counts and shares are approximate.", "A shell's centre is the mean energy of the middle 80% of its filled states, over all its element's atoms, and its marks are the means around their 10% and 90% points. Its count includes its share of the bonds, so a formally empty shell has one too.", "Energies are from the Fermi level, and states are counted down to −12 eV, or −17 for Ta 5d and Cr 3d. A shell may have gaps between its marks, so its centre is a mean and needn't be a level. Weight in a distant band can pull a mark far out, and the centre too.", "Densities of states are of both spins, and are converged to about 5%, except beside narrow peaks and in dips. Those at the Fermi level are averaged over about 0.1 eV, so beside a steep edge they take in its tail.", "The rest of the states lies in shells that aren't named, such as most elements' outer s, or in no orbital, as between the atoms. Most metals' empty p shells aren't projected on, so their neighbours' counts and shares take in part of that weight.", "These states are calculated without spin–orbit coupling, which would split Ta 5d.", "The remaining notes are on the crystal's structure and ground state.", "r²SCAN puts the magnetic metals Cr, Fe and Co too low in energy beside many of their compounds, so one that has been made can seem unstable, most of all where that element is among its competing phases.", "The magnetic orders were compared without spin–orbit coupling, which is strong on Ru, and can change which is lowest."], "caution": "The crystal's structure or ground state is in some doubt; see the notes after the results.", "values": {"filled_shells": {"Ta 5d": {"electrons_per_atom": 3.8, "centre_eV": -3.44, "lower_mark_eV": -5.6, "upper_mark_eV": -1.1}, "Cr 3d": {"electrons_per_atom": 5.3, "centre_eV": -1.91, "lower_mark_eV": -3.9, "upper_mark_eV": -0.7}, "Ru 4d": {"electrons_per_atom": 7.3, "centre_eV": -3.75, "lower_mark_eV": -5.6, "upper_mark_eV": -1.8}}, "states_at_the_fermi_level_per_eV_per_atom": 0.73, "mean_states_per_eV_per_atom_in_ranges_from_the_fermi_level": {"−1.5 to 0 eV": 0.53, "−0.3 to 0 eV": 0.5, "0 to 0.3 eV": 1.05, "0 to 1.5 eV": 1.26}, "shares_at_the_fermi_level_percent": {"Ta 5d": 49, "Ru 4d": 39, "Cr 3d": 5, "the rest": 7}, "states_at_the_fermi_level_per_eV_per_atom_of_its_element": {"Ta 5d": 0.71, "Cr 3d": 0.29, "Ru 4d": 0.75}}, "structure": {"cell": {"a": 3.129, "c": 12.614}, "sites": [["Ta", "2g", 0, 0, 0.1171], ["Ta", "2g", 0, 0, 0.3736], ["Cr", "1c", 0.5, 0.5, 0], ["Ru", "1d", 0.5, 0.5, 0.5], ["Ru", "2h", 0.5, 0.5, 0.2492]], "relaxed_in": "r²SCAN", "starting_structure": "a calculated one from the Alexandria database"}, "ground_state": {"method": "r²SCAN", "program": "our DFT code", "energy_above_hull_meV_per_atom": 47, "magnetic_order": "ferromagnetic", "kind_of_order_is_decided_in_this_method": false}, "notes_on_the_results": {"notes": ["Within 1.5 eV of the Fermi level the density of states, per eV and atom and averaged over about 0.1 eV, is highest (1.46) at +1.45 eV. Within 1.5 eV of the Fermi level it is lowest (0.37) at −0.40 eV.", "The remaining notes are on the crystal's structure and ground state.", "The magnetic order is undecided, since the lowest states are too close to rank with confidence. DFT often gives a metal weak moments that the real one lacks, so this one's may not be real."]}, "run_times": {"this_property": ["Our DFT code, r²SCAN single point with density of states, 2 runs (8 atoms, 2,646-point k-mesh for the density of states, spin-polarised): 31 s (363 k-points) and 52 s (1,445 k-points) on 16 vCPUs (AMD EPYC)."]}}